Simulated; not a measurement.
{"material": "CoAl(110) on Ta-ended TaN(0001) (ε-TaN structure)", "family": "metal films on conducting carbides and nitrides", "design": {"metal": "CoAl(110)", "substrate": "epsilon-TaN(0001):Ta"}, "interface": "CoAl(110) on Ta-ended TaN(0001) (ε-TaN structure)", "metal_structure": "caesium chloride", "model": "A clean film on a clean face, at 0 K. It is strained to a common cell with at least six of its atoms to a layer, and never to a smaller one or a multiple of that, even where the two lattices match, so it usually meets the face at many different sites. The work of adhesion is the work to part them, or twice the metal's surface energy if that is less. The contact angle follows from it by the Young–Dupré equation.", "method": "r²SCAN+rVV10 with PAW at 450 eV, in the DFT code. The learned potential PET-MAD searched for the face's reconstruction and the film's placing, and DFT relaxed the lowest that it found, with the ceramic's lower half held and the film's outer layers rigid. There is no dipole correction. Each material's crystal and surface energy, and an insulator's band edges, were calculated once beforehand, and aren't among this design's timed runs.", "check_against_measurements": {"summary": "The work of adhesion was compared with published wetting, mostly read at second hand (Samsonov 1980, Xiao 1996, Nicholas 1998, Frage 2002, and others). Nearly all is of liquid drops, whose works were divided by 0.78, the median ratio of the liquids' measured tensions to the calculated surface energies. Only six pairs on these crystals were scored, too few for a verdict. Changes between Ag, Cu, Co and Ni on TiN were 0.89 J/m² off, against 1.68 for predicting none. The one change of substrate was 2.7 J/m² off, against a single doubtful angle for Co on ZrN, so the least change is supported only for a change of metal. On TiN and TiC, Ag, Cu, Co and Sn came out 0.5 to 1.2 J/m² too high. Pairs that reacted in the laboratory or were disputed were left out, though some are allowed here, such as Co on TiC. The angle was not scored, and the height is unchecked. Those six are all on the rock salt structure. Two that were found later, Cu on Mo₂C and Ag on Ti₂SnC, were missed by 0.1 and 0.2 J/m². The second was calculated to wet fully, so its value is just twice silver's surface energy. The other structures are unchecked, as are films of Sb, Bi and compounds.", "properties": {"work of adhesion": {"bar": "missed, with an error in a change of 1.30 J/m² where at most 0.45 was allowed, on 4 independent changes where 8 were needed", "least_change_taken_as_resolved": "1.5 J/m²"}}}, "warnings": ["This face's ending names its highest atoms, or an ionic crystal's highest cation, which needn't make up its whole outer plane.", "The film is perfectly ordered, and none of its elements is let gather at a face. Its contact angle is only formal."], "caution": "Some of these results are doubtful; see the notes after them.", "work_of_adhesion_J_per_m2": 5.23, "work_to_part_J_per_m2": 5.23, "work_to_part_before_sides_relax_J_per_m2": 6.01, "work_to_part_by_PET_MAD_J_per_m2": 4.99, "given_back_as_sides_relax_J_per_m2": {"film": 0.72, "ceramic": 0.06}, "contact_angle_degrees": 17, "metal_surface_energy_J_per_m2": 2.67, "ceramic_surface_energy_mean_of_both_faces_J_per_m2": 3.96, "first_layer_above_highest_ceramic_atom_angstrom": 2.05, "first_layer_to_nearest_ceramic_atom": {"Al–Ta": {"least_angstrom": 2.59, "mean_angstrom": 2.78, "film_atoms": 10, "film_atoms_near_the_least": 8, "near_means_within_angstrom": 0.35}, "Al–N": {"least_angstrom": 3.55, "mean_angstrom": 3.74, "film_atoms": 10, "film_atoms_near_the_least": 9, "near_means_within_angstrom": 0.35}, "Co–Ta": {"least_angstrom": 2.4, "mean_angstrom": 2.54, "film_atoms": 10, "film_atoms_near_the_least": 9, "near_means_within_angstrom": 0.35}, "Co–N": {"least_angstrom": 3.22, "mean_angstrom": 3.62, "film_atoms": 10, "film_atoms_near_the_least": 2, "near_means_within_angstrom": 0.35}}, "in_the_top_angstrom_of_a_cell_of_the_bare_face": "2 Ta", "area_angstrom2": 116.6, "film_principal_strains": [0.0673, -0.0271], "angle_as_laid_between_film_shortest_in_plane_bond_and_face_shortest_repeat_degrees": 0.0, "k_mesh": [5, 1, 1], "crystals": ["TaN is indexed in P-62m, with a = 5.189 Å, c = 2.904 Å, as DFT relaxed it. It started from the Crystallography Open Database's entry 2106407, which PET-MAD relaxed first.", "CoAl is indexed in Pm-3m, with a = 2.818 Å, as DFT relaxed it. It started from the Materials Project's entry mp-284, which PET-MAD relaxed first."], "structure_relaxed_by_PET_MAD": {"cell_angstrom": [[5.189, 0.0, 0.0], [-2.594, 22.469, 0.0], [0.0, 0.0, 26.261]], "elements": ["Ta", "Ta", "Ta", "Ta", "Ta", "N", "N", "N", "N", "N", "N", "N", "N", "N", "N", "N", "N", "N", "N", "N", "Ta", "Ta", "Ta", "Ta", "Ta", "Ta", "Ta", "Ta", "Ta", "Ta", "Ta", "Ta", "Ta", "Ta", "Ta", "N", "N", "N", "N", "N", "N", "N", "N", "N", "N", "N", "N", "N", "N", "N", "Ta", "Ta", "Ta", "Ta", "Ta", "Ta", "Ta", "Ta", "Ta", "Ta", "Ta", "Ta", "Ta", "Ta", "Ta", "N", "N", "N", "N", "N", "N", "N", "N", "N", "N", "N", "N", "N", "N", "N", "Ta", "Ta", "Ta", "Ta", "Ta", "Ta", "Ta", "Ta", "Ta", "Ta", "Al", "Al", "Al", "Al", "Al", "Al", "Al", "Al", "Al", "Al", "Co", "Co", "Co", "Co", "Co", "Co", "Co", "Co", "Co", "Co", "Al", "Al", "Al", "Al", "Al", "Al", "Al", "Al", "Al", "Al", "Co", "Co", "Co", "Co", "Co", "Co", "Co", "Co", "Co", "Co", "Al", "Al", "Al", "Al", "Al", "Al", "Al", "Al", "Al", "Al", "Co", "Co", "Co", "Co", "Co", "Co", "Co", "Co", "Co", "Co", "Al", "Al", "Al", "Al", "Al", "Al", "Al", "Al", "Al", "Al", "Co", "Co", "Co", "Co", "Co", "Co", "Co", "Co", "Co", "Co"], "positions_angstrom": [[2.594, 22.469, 5.5], [2.594, 4.494, 5.5], [-0.0, 8.987, 5.5], [2.594, 13.481, 5.5], [-0.0, 17.975, 5.5], [1.933, -0.0, 5.515], [4.527, 4.494, 5.515], [1.933, 8.987, 5.515], [-0.662, 13.481, 5.515], [1.933, 17.975, 5.515], [1.628, 2.819, 5.515], [4.222, 7.313, 5.515], [1.628, 11.807, 5.515], [-0.967, 16.301, 5.515], [1.628, 20.794, 5.515], [4.222, 1.674, 5.515], [1.628, 6.168, 5.515], [-0.967, 10.662, 5.515], [1.628, 15.155, 5.515], [-0.967, 19.649, 5.515], [-0.0, 2.996, 6.701], [2.594, 7.49, 6.701], [-0.0, 11.983, 6.701], [2.594, 16.477, 6.701], [-0.0, 20.971, 6.701], [2.594, 1.498, 6.701], [-0.0, 5.992, 6.701], [2.594, 10.486, 6.701], [-0.0, 14.979, 6.701], [2.594, 19.473, 6.701], [0.0, 0.0, 8.281], [2.594, 4.494, 8.281], [-0.0, 8.988, 8.281], [2.594, 13.481, 8.281], [-0.0, 17.975, 8.281], [2.038, 0.0, 8.281], [4.632, 4.494, 8.281], [2.038, 8.988, 8.281], [-0.557, 13.481, 8.281], [2.038, 17.975, 8.281], [1.576, 2.729, 8.281], [4.17, 7.223, 8.281], [1.576, 11.717, 8.281], [-1.019, 16.21, 8.281], [1.576, 20.704, 8.281], [4.17, 1.765, 8.281], [1.576, 6.259, 8.281], [-1.019, 10.752, 8.281], [1.576, 15.246, 8.281], [-1.019, 19.74, 8.281], [-0.002, 2.991, 9.723], [2.595, 7.494, 9.726], [0.039, 11.98, 9.72], [2.583, 16.474, 9.727], [-0.042, 20.974, 9.735], [2.594, 1.492, 9.727], [-0.006, 5.997, 9.724], [2.633, 10.484, 9.73], [0.007, 14.981, 9.722], [2.55, 19.476, 9.721], [2.542, 22.446, 11.302], [2.591, 4.504, 11.28], [0.045, 8.975, 11.286], [2.656, 13.503, 11.22], [-0.07, 17.975, 11.222], [-0.617, 22.486, 11.199], [4.624, 4.492, 11.174], [2.076, 9.018, 11.182], [-0.501, 13.47, 11.165], [1.964, 17.939, 11.17], [1.595, 2.737, 11.156], [4.152, 7.247, 11.208], [1.693, 11.731, 11.176], [-1.031, 16.196, 11.185], [1.469, 20.709, 11.22], [4.188, 1.76, 11.219], [1.549, 6.255, 11.185], [-0.904, 10.758, 11.201], [1.581, 15.232, 11.19], [-1.124, 19.716, 11.182], [0.043, 3.012, 12.629], [2.531, 7.539, 12.614], [0.188, 12.028, 12.591], [2.603, 16.453, 12.633], [-0.208, 20.938, 12.642], [2.591, 1.509, 12.615], [-0.066, 6.017, 12.631], [2.764, 10.512, 12.645], [-0.0, 14.943, 12.626], [2.394, 19.39, 12.586], [5.167, 4.5, 14.899], [4.312, 24.931, 14.912], [3.398, 6.509, 14.903], [4.565, 11.186, 14.915], [6.382, 9.061, 14.611], [2.918, 13.51, 14.32], [4.768, 17.978, 14.34], [6.446, 15.744, 14.895], [3.115, 20.291, 14.924], [6.449, 22.434, 14.63], [6.043, 6.725, 14.823], [7.804, 4.455, 13.728], [3.783, 8.903, 14.626], [5.488, 13.458, 14.79], [7.15, 11.31, 14.827], [3.865, 15.745, 14.805], [5.73, 20.176, 14.834], [2.2, 18.021, 14.79], [3.892, 22.548, 14.624], [1.702, 24.736, 14.815], [6.867, 5.582, 16.787], [3.434, 3.417, 16.775], [4.982, 7.884, 16.739], [6.473, 12.393, 16.813], [3.082, 10.098, 16.77], [4.729, 14.614, 16.788], [6.406, 19.08, 16.815], [2.968, 16.859, 16.789], [4.605, 21.375, 16.774], [2.718, 23.584, 16.742], [4.308, 5.626, 16.883], [5.995, 3.37, 16.884], [7.592, 7.846, 16.77], [3.858, 12.382, 16.803], [5.707, 10.108, 16.788], [2.166, 14.589, 16.785], [3.837, 19.09, 16.803], [5.535, 16.884, 16.789], [1.987, 21.365, 16.792], [5.305, 23.621, 16.773], [5.147, 4.5, 18.768], [4.369, 24.722, 18.768], [3.331, 6.746, 18.768], [4.888, 11.24, 18.768], [6.704, 8.993, 18.768], [3.071, 13.487, 18.768], [4.628, 17.981, 18.768], [6.444, 15.734, 18.768], [2.812, 20.228, 18.768], [6.185, 22.475, 18.768], [5.925, 6.746, 18.768], [7.741, 4.5, 18.768], [4.109, 8.993, 18.768], [5.666, 13.487, 18.768], [7.482, 11.24, 18.768], [3.85, 15.734, 18.768], [5.406, 20.228, 18.768], [2.034, 17.981, 18.768], [3.59, 22.475, 18.768], [1.774, 24.722, 18.768], [6.833, 5.623, 20.761], [3.46, 3.376, 20.761], [5.017, 7.87, 20.761], [6.574, 12.364, 20.761], [3.201, 10.117, 20.761], [4.758, 14.611, 20.761], [6.314, 19.104, 20.761], [2.942, 16.858, 20.761], [4.498, 21.351, 20.761], [2.682, 23.598, 20.761], [4.239, 5.623, 20.761], [6.055, 3.376, 20.761], [7.612, 7.87, 20.761], [3.979, 12.364, 20.761], [5.796, 10.117, 20.761], [2.163, 14.611, 20.761], [3.72, 19.104, 20.761], [5.536, 16.858, 20.761], [1.904, 21.351, 20.761], [5.277, 23.598, 20.761]]}, "structure_relaxed_by_DFT": {"cell_angstrom": [[5.189, 0.0, 0.0], [-2.594, 22.469, 0.0], [0.0, 0.0, 26.261]], "elements": ["Ta", "Ta", "Ta", "Ta", "Ta", "N", "N", "N", "N", "N", "N", "N", "N", "N", "N", "N", "N", "N", "N", "N", "Ta", "Ta", "Ta", "Ta", "Ta", "Ta", "Ta", "Ta", "Ta", "Ta", "Ta", "Ta", "Ta", "Ta", "Ta", "N", "N", "N", "N", "N", "N", "N", "N", "N", "N", "N", "N", "N", "N", "N", "Ta", "Ta", "Ta", "Ta", "Ta", "Ta", "Ta", "Ta", "Ta", "Ta", "Ta", "Ta", "Ta", "Ta", "Ta", "N", "N", "N", "N", "N", "N", "N", "N", "N", "N", "N", "N", "N", "N", "N", "Ta", "Ta", "Ta", "Ta", "Ta", "Ta", "Ta", "Ta", "Ta", "Ta", "Al", "Al", "Al", "Al", "Al", "Al", "Al", "Al", "Al", "Al", "Co", "Co", "Co", "Co", "Co", "Co", "Co", "Co", "Co", "Co", "Al", "Al", "Al", "Al", "Al", "Al", "Al", "Al", "Al", "Al", "Co", "Co", "Co", "Co", "Co", "Co", "Co", "Co", "Co", "Co", "Al", "Al", "Al", "Al", "Al", "Al", "Al", "Al", "Al", "Al", "Co", "Co", "Co", "Co", "Co", "Co", "Co", "Co", "Co", "Co", "Al", "Al", "Al", "Al", "Al", "Al", "Al", "Al", "Al", "Al", "Co", "Co", "Co", "Co", "Co", "Co", "Co", "Co", "Co", "Co"], "positions_angstrom": [[2.594, 22.469, 5.5], [2.594, 4.494, 5.5], [-0.0, 8.987, 5.5], [2.594, 13.481, 5.5], [-0.0, 17.975, 5.5], [1.933, -0.0, 5.515], [4.527, 4.494, 5.515], [1.933, 8.987, 5.515], [-0.662, 13.481, 5.515], [1.933, 17.975, 5.515], [1.628, 2.819, 5.515], [4.222, 7.313, 5.515], [1.628, 11.807, 5.515], [-0.967, 16.301, 5.515], [1.628, 20.794, 5.515], [4.222, 1.674, 5.515], [1.628, 6.168, 5.515], [-0.967, 10.662, 5.515], [1.628, 15.155, 5.515], [-0.967, 19.649, 5.515], [-0.0, 2.996, 6.701], [2.594, 7.49, 6.701], [-0.0, 11.983, 6.701], [2.594, 16.477, 6.701], [-0.0, 20.971, 6.701], [2.594, 1.498, 6.701], [-0.0, 5.992, 6.701], [2.594, 10.486, 6.701], [-0.0, 14.979, 6.701], [2.594, 19.473, 6.701], [0.0, 0.0, 8.281], [2.594, 4.494, 8.281], [0.0, 8.988, 8.281], [2.594, 13.481, 8.281], [0.0, 17.975, 8.281], [2.038, 0.0, 8.281], [4.632, 4.494, 8.281], [2.038, 8.988, 8.281], [-0.557, 13.481, 8.281], [2.038, 17.975, 8.281], [1.576, 2.729, 8.281], [4.17, 7.223, 8.281], [1.576, 11.717, 8.281], [-1.019, 16.21, 8.281], [1.576, 20.704, 8.281], [4.17, 1.765, 8.281], [1.576, 6.259, 8.281], [-1.019, 10.752, 8.281], [1.576, 15.246, 8.281], [-1.019, 19.74, 8.281], [0.009, 2.99, 9.704], [2.595, 7.501, 9.708], [0.029, 11.981, 9.702], [2.586, 16.471, 9.703], [-0.03, 20.972, 9.707], [2.596, 1.486, 9.706], [-0.002, 5.994, 9.706], [2.629, 10.486, 9.709], [0.004, 14.989, 9.704], [2.567, 19.48, 9.703], [2.563, 22.449, 11.29], [2.597, 4.501, 11.248], [0.038, 8.984, 11.257], [2.642, 13.503, 11.186], [-0.052, 17.977, 11.192], [-0.607, 22.468, 11.153], [4.633, 4.481, 11.159], [2.059, 9.018, 11.166], [-0.519, 13.487, 11.134], [1.976, 17.94, 11.127], [1.599, 2.738, 11.128], [4.172, 7.241, 11.183], [1.668, 11.736, 11.157], [-1.029, 16.207, 11.151], [1.511, 20.706, 11.188], [4.182, 1.75, 11.191], [1.564, 6.257, 11.158], [-0.92, 10.759, 11.163], [1.583, 15.23, 11.175], [-1.094, 19.714, 11.173], [0.03, 2.967, 12.607], [2.551, 7.518, 12.583], [0.138, 12.062, 12.566], [2.615, 16.46, 12.603], [-0.124, 20.943, 12.597], [2.581, 1.495, 12.576], [-0.035, 5.996, 12.601], [2.747, 10.548, 12.615], [-0.031, 14.968, 12.602], [2.43, 19.355, 12.567], [5.15, 4.495, 14.867], [4.316, 24.915, 14.884], [3.388, 6.517, 14.881], [4.576, 11.176, 14.885], [6.392, 9.042, 14.607], [2.976, 13.472, 14.278], [4.744, 17.937, 14.273], [6.452, 15.75, 14.869], [3.069, 20.305, 14.908], [6.376, 22.458, 14.634], [6.03, 6.706, 14.768], [7.699, 4.5, 13.685], [3.759, 8.923, 14.558], [5.53, 13.471, 14.735], [7.127, 11.313, 14.781], [3.848, 15.73, 14.76], [5.681, 20.148, 14.774], [2.174, 18.041, 14.755], [3.806, 22.544, 14.538], [1.705, 24.746, 14.777], [6.861, 5.584, 16.734], [3.428, 3.424, 16.727], [4.974, 7.886, 16.693], [6.481, 12.394, 16.767], [3.075, 10.099, 16.72], [4.726, 14.61, 16.739], [6.388, 19.08, 16.77], [2.969, 16.862, 16.736], [4.59, 21.382, 16.714], [2.709, 23.586, 16.693], [4.31, 5.635, 16.832], [5.982, 3.37, 16.828], [7.577, 7.859, 16.717], [3.86, 12.383, 16.747], [5.701, 10.112, 16.741], [2.167, 14.587, 16.728], [3.826, 19.092, 16.751], [5.525, 16.883, 16.734], [1.959, 21.368, 16.737], [5.291, 23.617, 16.725], [5.141, 4.503, 18.713], [4.363, 24.725, 18.713], [3.325, 6.75, 18.713], [4.882, 11.243, 18.713], [6.698, 8.996, 18.713], [3.065, 13.49, 18.713], [4.622, 17.984, 18.713], [6.438, 15.737, 18.713], [2.806, 20.231, 18.713], [6.179, 22.478, 18.713], [5.919, 6.75, 18.713], [7.735, 4.503, 18.713], [4.103, 8.996, 18.713], [5.66, 13.49, 18.713], [7.476, 11.243, 18.713], [3.844, 15.737, 18.713], [5.4, 20.231, 18.713], [2.027, 17.984, 18.713], [3.584, 22.478, 18.713], [1.768, 24.725, 18.713], [6.827, 5.626, 20.706], [3.454, 3.379, 20.706], [5.011, 7.873, 20.706], [6.568, 12.367, 20.706], [3.195, 10.12, 20.706], [4.752, 14.614, 20.706], [6.308, 19.108, 20.706], [2.936, 16.861, 20.706], [4.492, 21.354, 20.706], [2.676, 23.601, 20.706], [4.233, 5.626, 20.706], [6.049, 3.379, 20.706], [7.606, 7.873, 20.706], [3.973, 12.367, 20.706], [5.79, 10.12, 20.706], [2.157, 14.614, 20.706], [3.714, 19.108, 20.706], [5.53, 16.861, 20.706], [1.898, 21.354, 20.706], [5.271, 23.601, 20.706]]}, "notes_on_the_results": {"warnings": ["The first layer has been pulled out of shape. For 1 of its 10 Co, the nearest atom of the film's other layers is 3.34 Å away, against 2.46 Å as it was laid. Parting the film just behind that layer wasn't calculated."]}, "run_times": ["search of a film's placings with PET-MAD (170 atoms): 162 s on 16 vCPUs (AMD EPYC).", "r²SCAN+rVV10 relaxation of a slab, 5 runs (80 to 170 atoms): 63 to 521 s each on 16 vCPUs (AMD EPYC, Intel Xeon)."]}